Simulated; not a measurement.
{"formula": "SrCF", "space_group": "C2/m", "property": "large polarons", "method": {"name": "r²SCAN, by Fröhlich's model and Feynman's solution of it, from the band masses, the Born charges and the vibrations at Γ", "program": "dft", "known_error": "In our tests on six simple semiconductors and halides, the electrons' coupling lay within 20% of the value that follows from measurements in five (listed by Devreese, arXiv:cond-mat/0004497) and was half of it in CuCl (whose measured phonon we took from memory), and holes, edges of d or f bands and compounds of Pb, Bi or Po weren't tested."}, "notes": ["Masses are in electron masses, at the polar phonons' energy from each band edge, and α is the Fröhlich coupling. The model leaves out short-range forces, which can trap a carrier whatever its α.", "Here k is in the reciprocal vectors of the cell that is given.", "The remaining notes are on the crystal's structure and ground state.", "The gap in r²SCAN is typically 20 to 30% too narrow, by our tests."], "caution": "Some of these results are doubtful; see the notes after them.", "structure": {"cell": {"a": 7.198, "b": 4.097, "c": 7.235, "beta": 95.52}, "sites": [["Sr", "4i", 0.1469, 0, 0.2676], ["C", "4i", 0.453, 0, 0.0682], ["F", "4i", 0.1775, 0, 0.613]], "relaxed_in": "r²SCAN", "starting_structure": "a calculated one from the Alexandria database"}, "values": {"electron_frohlich_coupling": 4.03, "electron_polaron_binding_meV": 193, "electron_polaron_mass_m_e": 2.9, "hole_frohlich_coupling": 14.8, "hole_polaron_binding_meV": null, "hole_polaron_mass_m_e": null, "mean_longitudinal_polar_phonon_meV": 45}, "ground_state": {"method": "r²SCAN", "program": "dft", "energy_above_hull_meV_per_atom": 16, "magnetic_order": "none"}, "notes_on_the_results": {"notes": ["ε∞ is 2.71 and ε₀ is 7.32, and 1/ε∞ − 1/ε₀, as a mean over directions, is 0.232. The longitudinal polar modes that screen most lie at about 46 meV.", "Electrons, at the zone-boundary point k = (0.5, 0.5, 0): the conductivity mass is 0.89, and α uses ⟨√m⟩² = 0.99. Summed over the polar modes, α is 4.03, and with a mean phonon of 45 meV the length √(ħ/2mω) is 9.2 Å. The polaron is bound by 193 meV, and its mass is 2.9. With the band's anisotropy, the coupling is taken to add to the polaron's mass as α = 4.61 would in a round band. By direction and band, the masses run from about 0.48 to 2.0 or more, so one mass stands for them only roughly.", "Holes, at the zone-boundary point k = (1, 0, −0.5): the conductivity mass is 13, and α uses ⟨√m⟩² = 14. Summed over the polar modes, α is 14.83, and with a mean phonon of 45 meV the length √(ħ/2mω) is 2.5 Å. The polaron is bound by 1180 meV, and its mass is 12000. The polaron's binding and mass count as no value, since so strongly coupled a carrier may well trap itself and hop, which a large polaron's model doesn't describe."]}, "run_times": {"this_property": ["r²SCAN DFPT Γ-point phonons, permittivity and Born charges with their ground state (6 atoms, 96 k-points, further k-points of its own for the field's response): 11 s on 16 vCPUs (AMD EPYC).", "r²SCAN single point with band energies, 2 runs (6 atoms, 96 k-points): 5 s (bands at 105 k-points) and 6 s (bands at 189 k-points) on 4 vCPUs (AMD EPYC).", "Together these used 3.7 vCPU-minutes."]}}